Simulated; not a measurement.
{"formula": "LaEuAl3O7", "space_group": "P2_1", "property": "band gap", "method": {"name": "HSE06, without phonons or spin–orbit coupling", "program": "our DFT code", "known_error": "In our tests on three rock-salt chalcogenides of divalent europium, HSE06's gap was 1 to 1.5 eV narrower than the measured one, and we have no test on its other compounds."}, "notes": ["The least direct gap is taken within one spin.", "With divalent europium this gap depends on the code: VASP's is usually about 0.3 eV narrower than our DFT code's.", "HSE06 with spin–orbit coupling isn't set up here for magnets.", "Coordinates of k are in the reciprocal axes of the conventional cell.", "The remaining notes are on the crystal's structure and ground state.", "r²SCAN can make the volume of a compound of divalent Eu 5% too small.", "r²SCAN puts europium's filled 4f states too high, so the real gap may be much wider than r²SCAN's.", "r²SCAN can choose the wrong magnetic order, or give one to a crystal that really has none."], "caution": "The crystal's structure or ground state is in some doubt; see the notes after the results.", "values": {"band_gap_eV": 2.1, "gap_type": "indirect, but nearly direct", "valence_top_at": "zone-boundary point k = (0.5, 0, 0)", "conduction_bottom_at": "Γ", "least_direct_gap_eV": 2.11, "least_direct_gap_at": "Γ", "band_gap_with_spin_orbit_eV": null}, "structure": {"cell": {"a": 5.229, "b": 7.883, "c": 7.884, "beta": 90.11}, "sites": [["La", "2a", 0.0072, 0, 0.0932], ["Eu", "2a", 0.0113, 0.3239, 0.4167], ["Al", "2a", 0.4611, 0.8037, 0.8941], ["Al", "2a", 0.4644, 0.5174, 0.6082], ["Al", "2a", 0.4995, 0.1606, 0.7538], ["O", "2a", 0.2045, 0.0176, 0.3774], ["O", "2a", 0.2071, 0.3002, 0.0976], ["O", "2a", 0.3005, 0.7417, 0.0834], ["O", "2a", 0.3103, 0.3284, 0.676], ["O", "2a", 0.3138, 0.9999, 0.8495], ["O", "2a", 0.3258, 0.5682, 0.4115], ["O", "2a", 0.3271, 0.6638, 0.7483]], "relaxed_in": "r²SCAN", "starting_structure": "a guess, made by putting other elements into another crystal's structure, and relaxing or resizing it with learned potentials"}, "ground_state": {"method": "r²SCAN", "program": "our DFT code", "energy_above_hull_meV_per_atom": 0, "band_gap_eV": 0.26, "magnetic_order": "ferromagnetic", "kind_of_order_is_decided_in_this_method": false}, "notes_on_the_results": {"notes": ["Both edges belong to the majority spin.", "The remaining notes are on the crystal's structure and ground state.", "The magnetic order is undecided, since the lowest states are too close to rank with confidence.", "The gap depends on the order: in r²SCAN and on the same k-points, another state, with opposed spins and no net moment, has a gap that is 0.07 eV wider."]}, "run_times": {"this_property": ["Our DFT code, HSE06 single point with band energies (24 atoms, 24 k-points, bands at 5 k-points, spin-polarised): 1.7 min on 16 vCPUs (Intel Xeon)."]}}